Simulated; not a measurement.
{"series": "Scattering at Al3Sc(100), ending in Al, with about 8 annealed adsorbed atoms on each nm²", "what_changes": "the element", "about": "These values are gathered from the members' own records, and the series may have further members that aren't given here. A pair of members is compared in the methods that have both. The methods disagree on it if two put it in opposite orders, each by more than any stated margin, and it's otherwise too close to tell if one is within that margin. Signs are counted likewise. A percentage is null where the mean size is within the margin. Agreement between methods doesn't show that they're right.", "quantities": [{"quantity": "drift_lost", "methods_and_checks": ["Plane-wave PAW DFT in the DFT code gave the probabilities with which the face reflects each Bloch state at the Fermi level of a half-infinite crystal into each other one. Boltzmann's equation then gave what that costs a current along the face, with the crystal's own band velocities and one mean free path for all states. Nothing is fitted. Structures were relaxed in r²SCAN (with rVV10 under a sheet), in cells about 1 nm wide, but for steps and ordered layers. A learned potential first relaxed any defects and roughness, and annealed or melted any cover that was laid at random, which may have ordered. All methods share those structures. Faces and their endings were chosen by their geometry, and not by their energies. drift_lost is 0 for a face that keeps every electron's velocity along it, and 1 for a diffuse one, and it passes 1 where electrons are turned back. One minus it is the specularity that gives a thick film the same resistivity under Fuchs' boundary condition on this crystal's own Fermi surface. That isn't the one that the free-electron formula would fit, nor the share that keeps its wavevector. The added resistivity times the thickness is for one such face on a film that is much thicker than the mean free path, and doesn't depend on that path. Both are means over the current's directions in the face, unless one is named. A point defect's cross-section is the rise in drift_lost over the flat bare face's, times the area for each defect. The atoms are frozen. Left out are roughness on scales beyond the cell, any conduction by surface states or by a covering layer itself, collisions while an electron lingers at the face, and a thin film's own quantised bands. This method missed its lab check. The main method differed from 14 measured rises in resistivity of thin single-crystal films, of 6 elemental metals, by a factor of 1.8 on average (all too low), with a guessed roughness or cover and the other face diffuse. In the one magnet it was over fourfold too low. It differed from 12 measured effects of covering or roughening a face by a factor of 2.0 on average, and on differences between one metal's covers did hardly better than predicting none. Nearly all of those measurements are from one laboratory. No compound has a firm check. Earlier calculations of scattering at faces missed too. For adsorbates in eight small cells, a cutoff of 570 eV, a thicker slab and a denser self-consistent mesh each moved drift_lost by at most 1.5%, four times the summed k-points by at most 3% (but one bare face's by 7%), and a deeper and finer relaxation by at most 6%. Cells 1.5 times as wide moved it by at most 3% for four rough faces and by +13% for an oxidised one, and raised four lone adsorbates' cross-sections by 0 to 23%. A smearing of 0.2 eV can itself change a face's reflections. Quantum wave packets, in tight-binding models fitted to DFT, were run on wide unrelaxed films 4 to 10 nm thick, with a lifetime of 15 fs. Their rise over the bulk's resistivity was the following multiple of this model's for the same finite film: 1.07 to 1.4 for rough Cu(111) and Cu(100), 1.4 to 1.6 for rough Rh(111), 1.6 to 2.4 for rough Mo(100), 0.8 to 0.9 for flat Cu(111), 1.2 to 1.3 for flat Rh(111), and 1.6 to 1.9 for flat Mo(100). On flat Cu(100) they gave a rise of 2 to 4%, where this model gives under 0.5%."], "members": [{"member": "flat and bare", "r²SCAN": 0.018, "PBEsol": 0.019, "LAK": 0.018}, {"member": "about 8 O atoms on each nm², laid at random and annealed", "r²SCAN": 0.75, "PBEsol": 0.749, "LAK": 0.76}], "agreement": {"margin": 0.02, "all methods": {"on_each_member's_sign": {"agree": 1, "disagree": 0, "too_close_to_tell": 1}, "on_each_pair's_order": {"agree": 1, "disagree": 0}}, "PBEsol against r²SCAN": {"on_each_member's_sign": {"agree": 1, "disagree": 0, "too_close_to_tell": 1}, "on_each_pair's_order": {"agree": 1, "disagree": 0}, "mean_difference": 0.0, "mean_absolute_difference_as_percent_of_the_mean_size": 0.3, "mean_absolute_difference_in_changes_between_members_as_percent_of_their_mean_size": 0.3}, "LAK against r²SCAN": {"on_each_member's_sign": {"agree": 1, "disagree": 0, "too_close_to_tell": 1}, "on_each_pair's_order": {"agree": 1, "disagree": 0}, "mean_difference": 0.005, "mean_absolute_difference_as_percent_of_the_mean_size": 1.3, "mean_absolute_difference_in_changes_between_members_as_percent_of_their_mean_size": 1.4}}}]}